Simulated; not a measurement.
{"formula": "La3Mg2Ag", "space_group": "Cmmm", "property": "relaxed structure and formation energy", "method": {"name": "r²SCAN", "program": "dft", "known_error": "On alloys and other crystals with few anions or none in our tests, it missed measured formation enthalpies by 0.05 eV per atom and volumes by 1.5% on average. Its competing phases and elements may have used any of our builds. Put on one zero, their energies agreed within 0.13 meV per atom in nine of ten, but about one magnetic run in fifty ended in another state."}, "notes": ["A learned potential took the relaxation's first steps, and DFT finished it. No distortion of lower symmetry was looked for, except any that an order of spins or orbitals brings, so the crystal may be unstable against one.", "The hull is built from a list of measured and predicted phases of these elements, in the same method. Most of those were relaxed by a learned potential and then loosely by DFT, which in a few left the potential's cell as it was.", "In our tests the cohesive energies of 22 transition metals missed by 0.4 eV per atom on average, and a compound carries its elements' errors in proportion.", "The states at the Fermi level are averaged over about 0.1 eV.", "A label such as La1 counts that element's sites, in the structure's order.", "The formation energy is relative to double hcp La, hcp Mg and fcc Ag."], "structure": {"cell": {"a": 5.555, "b": 16.626, "c": 3.913}, "sites": [["La", "2a", 0, 0, 0], ["La", "4i", 0, 0.3442, 0], ["Mg", "4j", 0, 0.178, 0.5], ["Ag", "2c", 0.5, 0, 0.5]], "relaxed_in": "r²SCAN", "before_relaxation": {"source": "a calculated one from the Alexandria database", "space_group": "Cmmm", "cell": {"a": 5.547, "b": 16.597, "c": 3.911}, "sites": [["La", "2a", 0, 0, 0], ["La", "4i", 0, 0.3416, 0], ["Mg", "4j", 0, 0.1761, 0.5], ["Ag", "2c", 0.5, 0, 0.5]]}}, "values": {"formation_energy_eV_per_atom": -0.163, "energy_above_hull_meV_per_atom": 16, "cohesive_energy_eV_per_atom": 3.18, "band_gap_eV": 0.0, "states_at_fermi_level_per_eV_per_atom": 0.78, "unenhanced_sommerfeld_coefficient_mJ_per_K2_per_mol_of_atoms": 1.83, "density_g_per_cm3": 5.27, "volume_Å3_per_atom": 30.12, "magnetic_order": "none", "dimensions_of_bonding": 3, "is_polar": false, "nearest_neighbours_Å": {"La–Ag": 3.25, "La–Mg": 3.39}, "neighbours": {"La1": "4 Ag at 3.40 Å, 4 Mg at 3.55 Å and 6 La (4 at 3.80 and 2 at 3.91 Å)", "La2": "2 Ag at 3.25 Å, 6 Mg (2 at 3.39 and 4 at 3.42 Å) and 4 La (2 at 3.80 and 2 at 3.91 Å)", "Mg": "8 La (2 at 3.39, 4 at 3.42 and 2 at 3.55 Å) and 2 Mg at 3.67 Å", "Ag": "8 La (4 at 3.25 and 4 at 3.40 Å) [cube]"}, "shortest_distances_of_other_pairs_Å": {"Ag–Ag": 3.91}, "lowest_mixture_of_other_formulas": [{"formula": "LaMgAg", "space_group": "P-62m", "share_of_atoms": 0.5, "formation_energy_eV_per_atom": -0.268, "structure_is_from": "the Materials Project"}, {"formula": "La4Mg", "space_group": "I4/mmm", "share_of_atoms": 0.278, "formation_energy_eV_per_atom": -0.065, "structure_is_from": "the Materials Project"}, {"formula": "LaMg", "space_group": "Pm-3m", "share_of_atoms": 0.222, "formation_energy_eV_per_atom": -0.125, "structure_is_from": "the Materials Project"}], "energy_above_that_mixture_meV_per_atom": 16}, "notes_on_the_results": {"notes": ["Another structure of this formula, one from Alexandria in space group P4/mmm, lies 5 meV per atom below the crystal. That structure has a formation energy of −0.168 eV per atom and 30.1 Å³ per atom, and is listed with 6 atoms in its primitive cell. On its own mesh of k-points, that structure's gap is zero in r²SCAN.", "No lower state came from starting with parallel or opposed spins."]}, "run_times": {"relaxation_and_ground_state": ["The learned potential PET-MAD, first guess at the structure, which DFT may not use (6 atoms): 13 s on 4 vCPUs (AMD EPYC).", "r²SCAN single point, 9 runs (6 atoms): from 9 s (224 k-points, light settings) to 24 s (224 k-points, spin-polarised, light settings) on 4 vCPUs (AMD EPYC), summing to 2.2 min.", "r²SCAN single point, 4 runs (12 atoms, spin-polarised, light settings): from 10 s to 18 s (both of those: 120 k-points) on 16 vCPUs, summing to 55 s.", "r²SCAN relaxation (6 atoms, 240 k-points, 4 steps): 8 s on 16 vCPUs (AMD EPYC).", "r²SCAN single point with band energies (6 atoms, 240 k-points, bands at 220 k-points): 9 s on 16 vCPUs (AMD EPYC).", "Together these used 29 vCPU-minutes."]}}